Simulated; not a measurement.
{"formula": "Y3SeBr4Cl3", "space_group": "P3m1", "property": "electric field gradients and quadrupole couplings", "method": {"name": "r²SCAN+rVV10", "program": "dft", "known_error": "In our tests on 74 crystals, 83 quadrupole couplings of various elements lay typically 10% from the measured ones, and within 25% four times in five, though small ones can be far off."}, "notes": ["The gradients are for atoms at rest. Vzz is the tensor's principal value of largest size. A coupling is the size of eQVzz/h, for the isotope's tabulated quadrupole moment Q (Stone, IAEA, INDC(NDS)-0833, 2021). A site's number counts its element's sites in the structure's order.", "The remaining notes are on the crystal's structure and ground state.", "The gap of a halide in r²SCAN+rVV10 is typically 25 to 35% too narrow, by our tests."], "structure": {"cell": {"a": 8.092, "c": 6.175}, "sites": [["Y", "3d", 0.1593, 0.8407, 0], ["Se", "1a", 0, 0, 0.2587], ["Br", "1b", "1/3", "2/3", 0.7343], ["Br", "3d", 0.4981, 0.5019, 0.2404], ["Cl", "3d", 0.8441, 0.1559, 0.7622]], "relaxed_in": "r²SCAN+rVV10", "starting_structure": "a calculated one from the Open Quantum Materials Database"}, "values": {"sites": {"Y": {"Vzz_1e21_V_per_m2": 2.39, "asymmetry": 0.17}, "Se": {"Vzz_1e21_V_per_m2": 0.89, "asymmetry": 0.0}, "Br1": {"Vzz_1e21_V_per_m2": -3.14, "asymmetry": 0.0, "isotope": "79Br", "quadrupole_coupling_size_MHz": 23.5, "highest_NQR_line_MHz": 11.7}, "Br2": {"Vzz_1e21_V_per_m2": -11.2, "asymmetry": 0.2, "isotope": "79Br", "quadrupole_coupling_size_MHz": 83.5, "highest_NQR_line_MHz": 42.0}, "Cl": {"Vzz_1e21_V_per_m2": -5.18, "asymmetry": 0.51, "Vzz_axis": "at 90° to its shortest bond (to Y)", "isotope": "35Cl", "quadrupole_coupling_size_MHz": 10.2, "highest_NQR_line_MHz": 5.33}}}, "ground_state": {"method": "r²SCAN+rVV10", "program": "dft", "energy_above_hull_meV_per_atom": 45, "magnetic_order": "none"}, "notes_on_the_results": {"notes": ["By Löwdin's projections, Cl's p orbital along the axis of Vzz holds 1.87 electrons, and the two across it 1.79 each on average. These counts move charge from anions to cations, so they compare only between sites with like neighbours, and to about 0.03 electron. In our tests an imbalance of under 0.2 electron followed the gradient poorly."]}, "run_times": {"this_property": ["r²SCAN+rVV10 single point with electric field gradients (11 atoms, 150 k-points): 44 s on 4 vCPUs (Intel Xeon).", "r²SCAN+rVV10 single point (11 atoms, 150 k-points): 52 s on 4 vCPUs (Intel Xeon).", "Together these used 6.4 vCPU-minutes."]}}